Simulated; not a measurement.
{"formula": "La4AcN5", "space_group": "Immm", "property": "effective masses", "method": {"name": "r²SCAN without spin–orbit coupling or phonons, as the bare bands' conductivity masses, averaged over each edge's carriers at 300 K", "program": "The DFT code and BoltzTraP2 26.3.1", "known_error": "Our tests don't cover masses that fail their checks, or that are from a gap under 0.1 eV."}, "notes": ["Carrier masses, by BoltzTraP2 on the DFT code's bands in r²SCAN without spin–orbit coupling, whose gap is 0.08 eV. They are averaged over the carriers in all of a band edge's valleys at 300 K, with one relaxation time. Below, k is in the reciprocal axes of the conventional cell. The figures in these notes are only a guide, and aren't given as values."], "caution": "Some of these results are doubtful; see the notes after them.", "structure": {"cell": {"a": 3.781, "b": 5.353, "c": 18.934}, "sites": [["La", "4i", 0, 0, 0.2005], ["La", "4i", 0, 0, 0.3977], ["Ac", "2a", 0, 0, 0], ["N", "2d", 0.5, 0, 0.5], ["N", "4j", 0.5, 0, 0.1057], ["N", "4j", 0.5, 0, 0.3025]], "relaxed_in": "r²SCAN", "starting_structure": "a calculated one from the Alexandria database"}, "values": {"electron_mass_mₑ": null, "hole_mass_mₑ": null}, "ground_state": {"method": "r²SCAN", "program": "dft", "energy_above_hull_meV_per_atom": 18, "magnetic_order": "none"}, "notes_on_the_results": {"notes": ["Electrons, whose edge lies at the zone-boundary point k = (0.5, 0, 0.5): 0.27 mₑ along b, 0.28 along a and 0.31 along c, with a harmonic mean of 0.29. Their band comes within 0.02 eV of that edge at the zone-boundary point k = (0, 0, 1), where the gap counts as direct. Their density-of-states mass, with all bands and valleys, is 0.72 mₑ. At the edge's own wavevector, the next band lies 0.85 eV higher. Among the states within 0.1 eV of the edge, that vertical distance falls to about 0.13 eV.", "Holes, whose edge lies at the zone-boundary point k = (0, 0, 1): 0.25 mₑ along b, 2.58 along a and 4.77 along c, with a harmonic mean of 0.65. Their density-of-states mass, with all bands and valleys, is 1.36 mₑ. At the edge's own wavevector, the next band lies 0.34 eV lower. Among the states within 0.1 eV of the edge, that vertical distance falls to about 0.27 eV.", "With a gap under 0.1 eV the masses are unsure, since a slight error in the levels could close it, or change a light mass greatly.", "The remaining notes are on the crystal's structure and ground state.", "In r²SCAN, a gap as narrow as this crystal's is often half the real one, or less.", "Spin–orbit coupling takes the ground state's density of states at the Fermi level from 0.00 to 0.03 per eV per atom."]}, "run_times": {"this_property": ["r²SCAN single point with band energies, 6 runs (10 atoms, 288 k-points): from 10 s to 21 s (both of those: bands at 320 k-points) on 16 vCPUs, summing to 98 s.", "BoltzTraP2, band interpolation and Boltzmann transport (10 atoms, 6 bands, 777 irreducible k-points): 29 s on 4 vCPUs (AMD EPYC).", "Together these used 28 vCPU-minutes."]}}